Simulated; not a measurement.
{"formula": "Rb3PS4", "space_group": "Pnma", "property": "electric field gradients and quadrupole couplings", "method": {"name": "r²SCAN+rVV10", "program": "dft", "known_error": "In our tests on 74 crystals, 83 quadrupole couplings of various elements lay typically 10% from the measured ones, and within 25% four times in five, though small ones can be far off."}, "notes": ["The gradients are for atoms at rest. Vzz is the tensor's principal value of largest size. A coupling is the size of eQVzz/h, for the isotope's tabulated quadrupole moment Q (Stone, IAEA, INDC(NDS)-0833, 2021). A site's number counts its element's sites in the structure's order.", "The remaining notes are on the crystal's structure and ground state.", "The gap in r²SCAN+rVV10 is typically 20 to 30% too narrow, by our tests."], "caution": "The crystal's structure or ground state is in some doubt; see the notes after the results.", "values": {"sites": {"Rb1": {"Vzz_1e21_V_per_m2": 4.31, "asymmetry": 0.51, "Vzz_axis": "along b", "isotope": "87Rb", "quadrupole_coupling_size_MHz": 13.9, "highest_NQR_line_MHz": 7.25}, "Rb2": {"Vzz_1e21_V_per_m2": 3.48, "asymmetry": 0.42, "Vzz_axis": "at 70° to its shortest bond (to S)", "isotope": "87Rb", "quadrupole_coupling_size_MHz": 11.2, "highest_NQR_line_MHz": 5.78}, "P": {"Vzz_1e21_V_per_m2": 0.46, "asymmetry": 0.76}, "S1": {"Vzz_1e21_V_per_m2": 18.8, "asymmetry": 0.01, "isotope": "33S", "quadrupole_coupling_size_MHz": 31.5, "highest_NQR_line_MHz": 15.8}, "S2": {"Vzz_1e21_V_per_m2": 19.3, "asymmetry": 0.0, "isotope": "33S", "quadrupole_coupling_size_MHz": 32.5, "highest_NQR_line_MHz": 16.2}, "S3": {"Vzz_1e21_V_per_m2": 18.8, "asymmetry": 0.06, "isotope": "33S", "quadrupole_coupling_size_MHz": 31.6, "highest_NQR_line_MHz": 15.8}}}, "structure": {"cell": {"a": 9.243, "b": 10.911, "c": 9.225}, "sites": [["Rb", "4c", 0.1547, 0.25, 0.0912], ["Rb", "8d", 0.0401, 0.5401, 0.2949], ["P", "4c", 0.223, 0.25, 0.5207], ["S", "4c", 0.0184, 0.25, 0.4318], ["S", "4c", 0.2096, 0.25, 0.7422], ["S", "8d", 0.1709, 0.5948, 0.9551]], "relaxed_in": "r²SCAN+rVV10", "starting_structure": "a measured one from the Crystallography Open Database"}, "ground_state": {"method": "r²SCAN+rVV10", "program": "dft", "energy_above_hull_meV_per_atom": 0, "magnetic_order": "none"}, "notes_on_the_results": {"notes": ["The remaining notes are on the crystal's structure and ground state.", "Learned potentials relaxed some other structures of this formula and put them higher, and DFT didn't calculate them, so one may still be lower."]}, "run_times": {"this_property": ["r²SCAN+rVV10 single point with electric field gradients (32 atoms, 54 k-points): 17 s on 16 vCPUs (AMD EPYC)."]}}